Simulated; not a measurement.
{"formula": "CaPbHgCl6", "space_group": "P-31c", "property": "Bader charges", "method": {"name": "r²SCAN+rVV10, with Bader's analysis of the density", "program": "our DFT code", "known_error": "In our tests on over 100 crystals, our DFT code's and VASP's mean charges of an element differed by 0.01 e in the median, and by about 0.3 e at most, in perchlorates, where our DFT code's match a calculation with all the electrons."}, "notes": ["A Bader charge is not an oxidation state: in a salt it's usually smaller, and in an alloy it also counts how the atoms share the space.", "Our own script averages the atoms' charges, and gives any maximum of the density on a bond between two like atoms of a non-metal or metalloid to those atoms.", "The values leave out spin–orbit coupling.", "The remaining notes are on the crystal's structure and ground state.", "Without spin–orbit coupling, the gap in r²SCAN+rVV10 of a halide of Tl or Pb is typically about 10% too narrow.", "With spin–orbit coupling a gap in r²SCAN+rVV10 is usually too narrow, so it needn't be nearer the real one than the gap without."], "values": {"mean_charges_e": {"Ca": 1.6, "Pb": 1.38, "Hg": 0.97, "Cl": -0.66}, "mean_basin_volumes_Å3": {"Ca": 13.1, "Pb": 24.5, "Hg": 19.6, "Cl": 32.4}}, "structure": {"cell": {"a": 6.874, "c": 12.412}, "sites": [["Ca", "2c", "1/3", "2/3", 0.25], ["Pb", "2b", 0, 0, 0], ["Hg", "2d", "2/3", "1/3", 0.25], ["Cl", "12i", 0.0058, 0.3544, 0.6276]], "relaxed_in": "r²SCAN+rVV10", "starting_structure": "a calculated one from the Alexandria database"}, "ground_state": {"method": "r²SCAN+rVV10", "program": "our DFT code", "energy_above_hull_meV_per_atom": 49, "magnetic_order": "none"}, "run_times": {"this_property": ["Our DFT code, r²SCAN+rVV10 single point with Bader charges (18 atoms, 75 k-points): 49 s on 4 vCPUs (Intel Xeon)."]}}